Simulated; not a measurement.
{"formula": "Ba4SrH10", "space_group": "R-3m", "property": "orbital make-up of the electronic states", "method": {"name": "r²SCAN, with Löwdin's projections of the states", "program": "our DFT code", "known_error": "In our tests on 61 crystals, our DFT code and VASP agreed within 0.05 eV on a centre and 1 point on a share nine times in ten, but another choice of orbitals often changes a share by 10 to 60% of itself, and typically moves a centre by 0.1 eV, or by 0.3 for an early metal's d and 0.7 for a metal's p."}, "notes": ["Our DFT code projects the states on free atoms' orbitals, made orthogonal by Löwdin's method, and our own script averages over energy, so counts and shares are approximate.", "A shell's centre is the mean energy of the middle 80% of its filled states, over all its element's atoms, and its marks are the means around their 10% and 90% points. Its count includes its share of the bonds, so a formally empty shell has one too.", "Energies are from the valence-band top, and states are counted down to −12 eV, or −17 for Ba 5p. A shell may have gaps between its marks, so its centre is a mean and needn't be a level. Weight in a distant band can pull a mark far out, and the centre too.", "The shares of the highest filled and the lowest empty state are means over any states that are degenerate with them. Those within 0.3 eV can differ, since a flatter band nearby can outweigh that state.", "The rest of the states lies in shells that aren't named, such as most elements' outer s, or in no orbital, as between the atoms. Most metals' empty p shells aren't projected on, so their neighbours' counts and shares take in part of that weight.", "The empty d shells of Ba and Sr are projected on for the shares, and not for the counts.", "The d shells of Ba and Sr are wide enough to take in part of the neighbours' states, so their weight in the filled states can be too high.", "These states are calculated without spin–orbit coupling, which would split Ba 5p.", "The remaining notes are on the crystal's structure and ground state.", "The gap in r²SCAN is typically 20 to 30% too narrow, by our tests."], "values": {"filled_shells": {"Ba 5p": {"electrons_per_atom": 6.0, "centre_eV": -12.34, "lower_mark_eV": -12.6, "upper_mark_eV": -12.2}, "H 1s": {"electrons_per_atom": 1.6, "centre_eV": -1.65, "lower_mark_eV": -2.5, "upper_mark_eV": -1.0}}, "shares_within_0.3_eV_of_the_valence_band_top_percent": {"H 1s": 85, "Ba 5d": 9, "Sr 4d": 3, "the rest": 2}, "shares_within_0.3_eV_of_the_conduction_band_bottom_percent": {"Ba 5d": 85, "Sr 4d": 6, "H 1s": 1, "the rest": 8}, "shares_of_the_highest_filled_state_percent": {"H 1s": 94, "Ba 5d": 3, "the rest": 3}, "shares_of_the_lowest_empty_state_percent": {"Ba 5d": 83, "Sr 4d": 8, "the rest": 9}}, "structure": {"cell": {"a": 4.416, "c": 54.015}, "sites": [["Ba", "6c", 0, 0, 0.2008], ["Ba", "6c", 0, 0, 0.3976], ["Sr", "3a", 0, 0, 0], ["H", "6c", 0, 0, 0.0467], ["H", "6c", 0, 0, 0.15], ["H", "6c", 0, 0, 0.2517], ["H", "6c", 0, 0, 0.3473], ["H", "6c", 0, 0, 0.4485]], "relaxed_in": "r²SCAN", "starting_structure": "a calculated one from the Alexandria database"}, "ground_state": {"method": "r²SCAN", "program": "our DFT code", "energy_above_hull_meV_per_atom": 46, "magnetic_order": "none"}, "notes_on_the_results": {"notes": ["The highest energy at which Ba 5p holds most of the states is −12.08 eV, and the next band begins 8.25 eV above that."]}, "run_times": {"this_property": ["Our DFT code, r²SCAN single point with density of states, 2 runs (15 atoms, 7×7×7 k-mesh, 15×15×15 k-mesh for the density of states): 24 to 66 s each on 16 vCPUs.", "Of these, the runs added for the analysis of the shells (methods run: r²SCAN) used 6.4 vCPU-minutes.", "Of these, the runs added for the analysis of the band edges (methods run: r²SCAN) used 18 vCPU-minutes.", "A calculation may also rest on runs that weren't added for it."]}}